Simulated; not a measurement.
{"formula": "Mg2Sn2AsP3", "space_group": "C2", "property": "spontaneous polarisation and its reversal", "method": {"name": "r²SCAN+rVV10, with a search for a non-polar structure from which the Berry phase could be followed, at 0 K", "program": "The DFT code, with our own scripts for that search", "known_error": "The error of these figures isn't known, since our tests against measurement counted no such run."}, "notes": ["Of six far references that were found, DFT was given only the two that a learned potential, PET-OMat, chose after relaxing each itself. No value here is the potential's.", "References were sought only in the crystal's primitive cell. An antipolar order that needs a larger cell wasn't tried, and could lie far lower, even below the crystal.", "The search can miss a real ferroelectric, as in our tests it did NaNO₂, which reverses by turning its groups.", "The values leave out spin–orbit coupling.", "The remaining notes are on the crystal's structure and ground state.", "The gap in r²SCAN+rVV10 is typically 20 to 30% too narrow, by our tests."], "caution": "Some of these results are doubtful; see the notes after them.", "structure": {"cell": {"a": 12.981, "b": 5.911, "c": 5.949, "beta": 117.08}, "sites": [["Mg", "4c", 0.129, 0, 0.871], ["Sn", "4c", 0.1257, 0.4899, 0.3791], ["As", "2a", 0, 0.7481, 0], ["P", "2b", 0, 0.2456, 0.5], ["P", "4c", 0.2496, 0.2421, 0.2555]], "relaxed_in": "r²SCAN+rVV10", "starting_structure": "a calculated one from the Open Quantum Materials Database"}, "values": {"spontaneous_polarisation_μC_per_cm2": null, "switching_barrier_upper_bound_meV_per_atom": null, "polar_well_depth_upper_bound_meV_per_atom": null, "ideal_switching_field_upper_bound_MV_per_cm": null}, "ground_state": {"method": "r²SCAN+rVV10", "program": "dft", "energy_above_hull_meV_per_atom": 2, "magnetic_order": "none"}, "notes_on_the_results": {"notes": ["This run failed a check, so its figures are only in these notes, as calculated, and aren't given as values. The non-polar structure that was found is so distant that, without a firm path to it, it says little of the polar well.", "No polarisation or barrier is given. The reference is a non-polar structure halfway to the reversed crystal, but it has no gap, or one under 0.15 eV, in r²SCAN+rVV10 (whose gaps are usually too narrow). Each atom is taken straight to a nearby place of its kind in the reversed copy, so routes on which a group turns far, and most on which layers slide, aren't tried.", "Relaxed with its symmetry held, the reference has space group C2/m, and came out 320 meV per atom above the crystal.", "With its own axes and origin, it has a = 10.135 Å, b = 7.075 Å, c = 7.211 Å and beta = 134.11°, with Mg at 4i (0.1874, 0, 0.863), Sn at 4i (0.3312, 0, 0.5103), As at 2a (0, 0, 0), P at 2b (0, 0.5, 0) and P at 4h (0, 0.2444, 0.5).", "Another reference, in space group Immm, lies 422 meV per atom above the crystal. It gives no polarisation, since it has no gap, or one under 0.15 eV, in r²SCAN+rVV10 (whose gaps are usually too narrow).", "The reference lies so high that it says little of how firmly the crystal is polar, and no depth is given for the polar well.", "The search found only far references, which take a large shear, or a shift of over 1.2 Å for some atom or 0.56 Å as a root mean square. A real crystal may well not switch by so long a route."]}, "run_times": {"this_property": ["The learned potential PET-OMat, screening of polarisation-switching paths (8 atoms, 6 paths): 27 s on 4 vCPUs (AMD EPYC).", "r²SCAN+rVV10 relaxation, 5 runs (8 atoms): from 9 s (240 k-points, 7 steps) to 31 s (8×8×8 k-mesh, 7 steps) on 16 vCPUs, summing to 1.7 min.", "r²SCAN+rVV10 relaxation (8 atoms, 72 k-points, 19 steps): 29 s on 4 vCPUs (AMD EPYC).", "Together these used 30 vCPU-minutes."]}}